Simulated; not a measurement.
{"formula": "ZrRhPtZn", "space_group": "I-4m2", "property": "orbital make-up of the electronic states", "method": {"name": "r²SCAN, with Löwdin's projections of the states", "program": "our DFT code", "known_error": "In our tests on 61 crystals, our DFT code and VASP agreed within 0.05 eV on a centre and 1 point on a share nine times in ten, but another choice of orbitals often changes a share by 10 to 60% of itself, and typically moves a centre by 0.1 eV, or by 0.3 for an early metal's d and 0.7 for a metal's p."}, "notes": ["Our DFT code projects the states on free atoms' orbitals, made orthogonal by Löwdin's method, and our own script averages over energy, so counts and shares are approximate.", "A shell's centre is the mean energy of the middle 80% of its filled states, over all its element's atoms, and its marks are the means around their 10% and 90% points. Its count includes its share of the bonds, so a formally empty shell has one too.", "In our tests against measurement (in arXiv:1505.05245 and arXiv:2007.11150), r²SCAN put the d states of Zn and Cd 1.6 to 3.2 eV too high.", "Energies are from the Fermi level, and states are counted down to −12 eV, or −17 for Zr 4d and Zn 3d. A shell may have gaps between its marks, so its centre is a mean and needn't be a level. Weight in a distant band can pull a mark far out, and the centre too.", "Densities of states are of both spins, and are converged to about 5%, except beside narrow peaks and in dips. Those at the Fermi level are averaged over about 0.1 eV, so beside a steep edge they take in its tail.", "The rest of the states lies in shells that aren't named, such as most elements' outer s, or in no orbital, as between the atoms. Most metals' empty p shells aren't projected on, so their neighbours' counts and shares take in part of that weight.", "These states are calculated without spin–orbit coupling, which would split Pt 5d."], "values": {"filled_shells": {"Zr 4d": {"electrons_per_atom": 3.1, "centre_eV": -3.16, "lower_mark_eV": -6.0, "upper_mark_eV": -0.6}, "Rh 4d": {"electrons_per_atom": 8.5, "centre_eV": -2.63, "lower_mark_eV": -4.8, "upper_mark_eV": -1.4}, "Pt 5d": {"electrons_per_atom": 9.0, "centre_eV": -3.96, "lower_mark_eV": -5.5, "upper_mark_eV": -2.0}, "Zn 3d": {"electrons_per_atom": 10.0, "centre_eV": -7.42, "lower_mark_eV": -7.6, "upper_mark_eV": -6.8}}, "states_at_the_fermi_level_per_eV_per_atom": 0.29, "mean_states_per_eV_per_atom_in_ranges_from_the_fermi_level": {"−1.5 to 0 eV": 0.46, "−0.3 to 0 eV": 0.3, "0 to 0.3 eV": 0.31, "0 to 1.5 eV": 0.52}, "shares_at_the_fermi_level_percent": {"Zr 4d": 41, "Rh 4d": 18, "Pt 5d": 9, "Zn 3d": 1, "the rest": 31}, "states_at_the_fermi_level_per_eV_per_atom_of_its_element": {"Zr 4d": 0.47, "Rh 4d": 0.21, "Pt 5d": 0.1, "Zn 3d": 0.007}}, "structure": {"cell": {"a": 4.157, "c": 7.306}, "sites": [["Zr", "2a", 0, 0, 0], ["Rh", "2c", 0, 0.5, 0.25], ["Pt", "2d", 0, 0.5, 0.75], ["Zn", "2b", 0, 0, 0.5]], "relaxed_in": "r²SCAN", "starting_structure": "a calculated one from the Alexandria database"}, "ground_state": {"method": "r²SCAN", "program": "our DFT code", "energy_above_hull_meV_per_atom": 4, "magnetic_order": "none"}, "notes_on_the_results": {"notes": ["Within 1.5 eV of the Fermi level the density of states, per eV and atom and averaged over about 0.1 eV, is highest (1.42) at +1.10 eV. It stays above half of that from +0.98 to +1.28 eV. Within 1.5 eV of the Fermi level it is lowest (0.18) at +0.80 eV."]}, "run_times": {"this_property": ["Our DFT code, r²SCAN single point with density of states (4 atoms, 10×10×10 k-mesh, 18×18×18 k-mesh for the density of states): 38 s on 4 vCPUs (AMD EPYC)."]}}